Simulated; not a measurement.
{"formula": "CsAg2AsO4", "space_group": "I-42m", "property": "electric field gradients and quadrupole couplings", "method": {"name": "r²SCAN", "program": "dft", "known_error": "In our tests on 74 crystals, 83 quadrupole couplings of various elements lay typically 10% from the measured ones, and within 25% four times in five, though small ones can be far off."}, "notes": ["The gradients are for atoms at rest. Vzz is the tensor's principal value of largest size. A coupling is the size of eQVzz/h, for the isotope's tabulated quadrupole moment Q (Stone, IAEA, INDC(NDS)-0833, 2021).", "The remaining notes are on the crystal's structure and ground state.", "r²SCAN puts Cu's and Ag's filled d levels too high, so such a compound's gap is typically 0.8 to 1.5 eV too narrow, and can close."], "values": {"sites": {"Cs": {"Vzz_1e21_V_per_m2": -2.14, "asymmetry": 0.0, "isotope": "133Cs", "quadrupole_coupling_size_MHz": 0.177, "highest_NQR_line_MHz": 0.038}, "Ag": {"Vzz_1e21_V_per_m2": 8.41, "asymmetry": 0.0}, "As": {"Vzz_1e21_V_per_m2": -0.88, "asymmetry": 0.0, "Vzz_axis": "along c", "isotope": "75As", "quadrupole_coupling_size_MHz": 6.61, "highest_NQR_line_MHz": 3.31}, "O": {"Vzz_1e21_V_per_m2": 11.8, "asymmetry": 0.62, "isotope": "17O", "quadrupole_coupling_size_MHz": 7.32, "highest_NQR_line_MHz": 2.06}}}, "structure": {"cell": {"a": 5.926, "c": 7.656}, "sites": [["Cs", "2a", 0, 0, 0], ["Ag", "4d", 0, 0.5, 0.25], ["As", "2b", 0, 0, 0.5], ["O", "8i", 0.1657, 0.1657, 0.3712]], "relaxed_in": "r²SCAN", "starting_structure": "a calculated one from the Open Quantum Materials Database"}, "ground_state": {"method": "r²SCAN", "program": "dft", "energy_above_hull_meV_per_atom": 5, "magnetic_order": "none"}, "notes_on_the_results": {"notes": ["By Löwdin's projections, As's p orbital along the axis of Vzz holds 0.68 electrons, and the two across it 0.68 each on average. These counts move charge from anions to cations, so they compare only between sites with like neighbours, and to about 0.03 electron. In our tests an imbalance of under 0.2 electron followed the gradient poorly."]}, "run_times": {"this_property": ["r²SCAN single point with electric field gradients (8 atoms, 7×7×7 k-mesh): 18 s on 4 vCPUs (Intel Xeon).", "r²SCAN single point (8 atoms, 7×7×7 k-mesh): 20 s on 4 vCPUs (Intel Xeon).", "Together these used 2.5 vCPU-minutes."]}}